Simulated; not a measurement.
{"formula": "Ca3LaZn8", "space_group": "R3m", "property": "plasma frequency and Fermi velocity", "method": {"name": "r²SCAN", "program": "The DFT code and BoltzTraP2 26.3.1", "known_error": "In our tests on 28 metals, its plasma frequencies missed the measured ones by 13% in the median and were mostly too high, most of all in the magnets Fe and FeSn, at 1.7 and 2.6 times the measured."}, "notes": ["BoltzTraP2 interpolated the bands from 663 irreducible k-points. The sums over the Fermi surface are at 300 K, without spin–orbit coupling. The plasma frequency is Drude's, unscreened. All electrons are taken to have one mean free path λ, which isn't calculated. Correlations that make electrons heavier are left out."], "values": {"plasma_frequency_eV": 4.14, "rms_fermi_velocity_1e5_m_per_s": 5.21, "resistivity_times_mean_free_path_1e-16_ohm_m2": 15.8, "lowest_plasma_frequency_eV": 3.79, "highest_plasma_frequency_eV": 4.3, "resistivity_times_mean_free_path_along_best_axis_1e-16_ohm_m2": 14.5, "resistivity_times_mean_free_path_along_worst_axis_1e-16_ohm_m2": 19.2}, "structure": {"cell": {"a": 5.53, "c": 27.198}, "sites": [["Ca", "3a", 0, 0, 0], ["Ca", "3a", 0, 0, 0.1245], ["Ca", "3a", 0, 0, 0.4976], ["La", "3a", 0, 0, 0.6223], ["Zn", "3a", 0, 0, 0.3119], ["Zn", "3a", 0, 0, 0.8099], ["Zn", "9b", 0.1661, 0.8339, 0.3953], ["Zn", "9b", 0.1679, 0.8321, 0.8935]], "relaxed_in": "r²SCAN", "starting_structure": "a calculated one from the Alexandria database"}, "ground_state": {"method": "r²SCAN", "program": "dft", "energy_above_hull_meV_per_atom": 48, "magnetic_order": "none"}, "notes_on_the_results": {"notes": ["The plasma frequency is 4.30 eV in the ab plane and 3.79 along c, with a root mean square of 4.14. On their own k-mesh, these sums have 0.48 states per eV and atom at the Fermi level.", "The resistivity times λ is 14.5 × 10⁻¹⁶ Ω m² in the ab plane and 19.2 along c, with a harmonic mean of 15.8."]}, "run_times": {"this_property": ["r²SCAN single point with band energies (12 atoms, 196 k-points, bands at 42 k-points): 44 s on 4 vCPUs (Intel Xeon).", "r²SCAN single point with band energies, 6 runs (12 atoms, 196 k-points): from 28 s to 62 s (both of those: bands at 320 k-points) on 16 vCPUs, summing to 4.5 min.", "BoltzTraP2, band interpolation and Boltzmann transport, 4 runs (12 atoms, 8 bands): from 3 s (42 irreducible k-points) to 8 s (663 irreducible k-points) on 4 vCPUs (AMD EPYC), summing to 21 s.", "Together these used 76 vCPU-minutes."]}}